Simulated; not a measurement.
{"title": "A matched pair for the selective deposition of Ru: Ru(cymene)(chd), with no inhibitor, on oxidised Ru and on SiO₂", "precursor": "Ru(cymene)(chd) [(1,3-cyclohexadiene)(p-cymene)ruthenium]", "co-reactant": "H₂ [hydrogen]", "series": ["Selective deposition: Ru(cymene)(chd) [(1,3-cyclohexadiene)(p-cymene)ruthenium], with no inhibitor, on two surfaces. The first is each member in turn, and the second is amorphous SiO₂ with 4.1 OH per nm²", "Selective deposition: each precursor, with no inhibitor, on two surfaces. The first is a disordered RuO₂ layer on Ru(0001), with 3.8 OH per nm² (a model of ruthenium's native oxide), and the second is amorphous SiO₂ with 4.1 OH per nm²"], "method": "Plane-wave PAW DFT, on periodic slabs. Learned potentials quenched any glass and proposed the poses and paths, and r²SCAN+rVV10 refined the lowest, so it gives the structures, bond lengths and charges. The other functionals' energies are single points on those structures, with hybrids only where the slab has a gap. A lower pose or path may exist, and only a few sorts of first reaction were searched.", "known_errors": "Such calculations failed our test of whether they predict a measured selectivity. A kinetic rule, which we fixed beforehand, turned their energies into a call of growth on one surface, on the other, or with no selectivity. It was right for 22 of 50 published cases (44%), where always saying “no selectivity” is right for 25. Of the 25 selective cases it got 6 and had 3 backwards, and it called 9 of the other 25 selective. Where all the functionals agreed it was right for 19 of 38. On 24 further cases it got 11, as does that same guess. This tests the slabs, the energies and that rule together, and says nothing of any one energy's accuracy. The simpler comparisons of rates that are given here weren't tested themselves, and neither they nor the methods' agreement should be read as a forecast of whether or where a film grows. Each surface is one small, ideal patch, which is taken to stay as it is. A rate is that of the most reactive site that was found, however scarce, so a face with few such sites can seem as reactive as one with many. Steps, grain boundaries, dirt, later reactions, the precursor's decomposition in the gas and the growth of nuclei are left out, so a ratio of first steps' rates isn't a film's selectivity. This method's transition states missed our check against measurements: r²SCAN+rVV10 put 18 of 19, mostly of small molecules on silicon and metals, lower against the gas than experiments do, and was off by 0.38 eV on average (76% of their mean size, or 3.7 decades in a rate at 250 °C), and rev-vdW-DF2 by 0.30 eV (59%). A second check judged r²SCAN+rVV10's mean errors by pass marks that we fixed beforehand. Its measurements are mostly of small molecules, and its desorptions mostly of weakly bound ones, near 200 K. The 55 free-energy barriers to desorption from metals were 22% off, mostly too high, which passes, but is no better than guessing one value for all (rev-vdW-DF2 was 30% off, mostly too low, and misses). Without Au and Ag r²SCAN+rVV10's error is 32%, which would miss. The 31 on bare oxides and graphite were 18% off, which passes (rev-vdW-DF2 was 29% off, and misses). The 20 prefactors of desorption were 1.5 decades off, mostly too high, which only just passes, but is no better than guessing one value for all. The 16 free-energy barriers to a first reaction on metals were 26% off, mostly too low, which misses (rev-vdW-DF2 was 26% off, mostly too low, and misses). The 14 free-energy barriers to a layer's decomposition on metals were 51% off, mostly too high, which misses, and is no better than guessing one value for all (rev-vdW-DF2 was 50% off, and misses). The worst was four times too high, in a perfect layer that left its fragments no free site, and 3 more layers gave no value. The 10 chances that a precursor reacts at a collision were 4.2 decades off, too high in 8, which misses, and is no better than guessing one value for all (rev-vdW-DF2 was 4.0 decades off, too high in 8, and misses). About half of those references are our estimates from the dose that saturates a face, whereas the calculation is for its best site. The 12 chances that H₂ or CH₄ reacts at a collision with a metal were 1.6 decades off, too high in 12, which passes (rev-vdW-DF2 was 1.0 decades off, too high in 10, and passes). The 43 full layers' densities were 27% off, which misses. On metals the outcome was right for 42 of 43 molecules that react on heating, and 18 of 27 that leave whole, which misses. Another 5 of its slowest cases hadn't ended. No rate was checked for a precursor of Mo, Ru or Hf, on a native oxide, or for any precursor on a layer. The SiO₂ slab isn't in its lowest form. The values here count from the slab as it was prepared, unless they say otherwise.", "definitions": "Energies are electronic ones, in eV, with no zero-point term. A binding energy, a top and a reaction energy count from the surface and the molecule apart, and are negative where they lie lower. A reaction's top is its highest saddle, or what stands in for one, and its products may lie higher still. Its barrier is that top above the whole molecule's bound state, as it's given. No barrier was searched between that state and the gas or a path's start, so the desorption barrier is taken as the binding's size. A reaction's values are those of the site where its path was followed, and its product may lie lower at another. A table of the fastest reaction's rates takes each method's own fastest at each temperature. A star marks what is bound to the surface, and ·H a molecule or ligand that has taken up a hydrogen.", "rates": {"about": "Rates are by transition-state theory, from each named method's energies on r²SCAN+rVV10's structures, with a value for each temperature. The spread is the range of the methods' logarithms. rev-vdW-DF2 and optB88-vdW are close kin, so their agreement shows little. Gases are ideal, with their translation, rigid rotation, symmetry number and spin. Calculated vibrations are r²SCAN+rVV10's harmonic ones, of the whole molecule and of the surface's light atoms that it engages. A small imaginary one counts as real, and any under 50 cm⁻¹ is raised to that. Estimated vibrations come from a rule of ours, which turns a gas's rigid motions into soft vibrations and is fitted to calculated ones, so their prefactors are only typical ones. On 919 calculated states, most of them outside that fit, it misses the free energy's thermal part by 12% on average (about 13-fold in a rate at 280 °C), and by far more with bulky ligands, so it's shifted to match a like calculated state where there is one. Where H₂ meets a precursor's fragment, the estimate for a top or an added product is instead the median of the like calculated ones, which misses those by 7% on average. Every site is taken to cover 0.2 nm², to match the calculated one, to ignore its neighbours and to trap each molecule that strikes it while it's empty. Desorption follows from that by detailed balance. “At once” marks a constant over kT/h, about 10¹³ s⁻¹, where this theory fails and no spread is given. A reaction's rate is how fast an unreacted site is converted for good, if that were its only reaction. A product can fall back until its by-product leaves, or until a further step uses it up, which is assumed to take a second. Only the time that a site spends unreacted is counted, so a rate can exceed that step's. The rate includes the wait for a molecule, so it can't exceed the collisions, and methods that all reach that limit may still differ on the barrier. Tunnelling, other conformers and a weakly bound molecule's free gliding are left out, so the spread isn't the whole error. These are single steps on an ideal face, and not rates of growth.", "celsius": [150, 250, 350], "pressures_Pa": {"precursor": 10, "co-reactant": 100}}, "surfaces": {"oxidised Ru": {"is": "a disordered RuO₂ layer on Ru(0001), with 3.8 OH per nm² (a model of ruthenium's native oxide)", "note": "This is one patch of 1.6 nm², whose sites differ from each other and from other patches', and it has many forms of much the same energy. Its thickness and oxygen content were set, and not calculated. In r²SCAN+rVV10 some of its Ru have weak moments, which weren't checked against a measurement.", "work_function_eV": {"r²SCAN+rVV10": 5.54}}, "SiO₂": {"is": "amorphous SiO₂ with 4.1 OH per nm²", "note": "This is one patch of 1.5 nm² of one glass, whose sites differ from each other and from other patches'. It has strained small rings, and hollows about 5 Å deep.", "slab's_band_edges_from_the_vacuum_eV": {"r²SCAN+rVV10": {"highest_filled": -8.15, "lowest_empty": -1.93}, "HSE06-D3(BJ)": {"highest_filled": -9.09, "lowest_empty": -1.75}}}}, "precursor_on_the_clean_surfaces": {"oxidised Ru": {"doubts": ["Some of these results are doubtful; see the notes after them."], "whole_molecule": {"held_by": "its charge, as an ion, with no bond or hydrogen bond, going by distances", "shortest_distances_Å": {"its H to the face's Ru": 2.85}, "bader_charge_of_the_bound_molecule_e": 0.81, "binding_energy_eV": {"r²SCAN+rVV10": -1.68, "rev-vdW-DF2": -1.26, "optB88-vdW": -1.72, "spread": "0.46 eV (27%)"}, "vibrations": "calculated", "desorption": {"log10_prefactor_per_second_at_250_C": 17.6, "log10_rate_constant_per_second": {"r²SCAN+rVV10": [-0.8, 2.8, 5.1], "rev-vdW-DF2": [4.1, 6.7, 8.5], "optB88-vdW": [-1.3, 2.3, 4.8], "spread": [5.4, 4.4, 3.7]}}}, "fastest_reaction_by_r²SCAN+rVV10_at_250_C": {"equation": "Ru(cymene)(chd) → Ru(cymene)* + chd", "sort": "loss of its chd to the gas", "lengths_at_its_top_Å": {"Ru–C, parting": 2.18, "Ru–O, forming": 3.63}, "barrier_eV": {"r²SCAN+rVV10": 0.39, "rev-vdW-DF2": 0.31, "optB88-vdW": 0.28, "spread": "0.11 eV (28%)"}, "desorption_barrier_of_the_by_product_eV": {"r²SCAN+rVV10": 0.78, "rev-vdW-DF2": 0.65, "optB88-vdW": 0.85, "spread": "0.20 eV (26%)"}, "vibrations": "calculated", "log10_prefactor_per_second_at_250_C": 11.7}, "other_reactions": [{"equation": "Ru(cymene)(chd) → Ru(chd)* + cymene*", "doubts": ["Some of these results are doubtful; see the notes after them."], "r²SCAN+rVV10": {"reaction_energy_eV": -2.6}, "notes_on_the_results": {"doubts": ["Another proposed path, which might be lower, came to nothing in DFT."]}}, {"equation": "Ru(cymene)(chd) → Ru(cymene)* + chd*", "doubts": ["Some of these results are doubtful; see the notes after them."], "r²SCAN+rVV10": {"reaction_energy_eV": -2.8}, "notes_on_the_results": {"doubts": ["A stretch of its way has no located saddle, and a higher one may lie there.", "One of its bonds parts where no saddle was located, so its saddle is that of another stage.", "Its reaction energy is that of a lower form of the product, to which no way was calculated."]}}, {"equation": "Ru(cymene)(chd) → C₁₆H₂₁Ru* + H*, by C–H scission", "doubts": ["Some of these results are doubtful; see the notes after them."], "r²SCAN+rVV10": {"reaction_energy_eV": -1.58}, "notes_on_the_results": {"doubts": ["At 250 °C its product mostly falls back.", "Another proposed path, which might be lower, came to nothing in DFT."]}}, {"equation": "Ru(cymene)(chd) → RuC₁₆H₂₂*, with new covalent bonds", "no_result": "DFT followed it, but its top, its product or its rate was unsound, so its values are left out. As calculated it wasn't clearly faster than those that are given, though it might be."}], "notes_on_the_results": {"doubts": ["The bound molecule is an ion, with a Bader charge of +0.8 e and no bond to the face. Its periodic images repel it, so a lone one would bind more strongly.", "The lowest pose, at -2.14 eV in r²SCAN+rVV10, has one of the molecule's own bonds open. It isn't taken as the bound molecule, as a reaction's path opens such a bond on its way. That can be easy, and a molecule that settles in that pose is held more firmly, and may face higher barriers, than is given."]}}, "SiO₂": {"cell": "1.45 nm², 101 atoms before the gas, 1×1 k-points and 540 eV", "whole_molecule": {"held_by": "no bond or hydrogen bond, going by distances", "shortest_distances_Å": {"its Ru to the face's H": 2.72}, "its_most_stretched_bond": "Ru–C, by 3%", "bader_charge_of_the_bound_molecule_e": 0.1, "binding_energy_eV": {"r²SCAN+rVV10": -1.28, "rev-vdW-DF2": -1.12, "optB88-vdW": -1.56, "HSE06-D3(BJ)": -1.37, "ωB97M-V": -1.41, "spread": "0.44 eV (34%)"}, "vibrations": "calculated", "desorption": {"log10_prefactor_per_second_at_250_C": 19.0, "log10_rate_constant_per_second": {"r²SCAN+rVV10": [5.4, 8.0, 9.8], "rev-vdW-DF2": [7.2, 9.5, 11.0], "optB88-vdW": [2.0, 5.2, 7.4], "HSE06-D3(BJ)": [4.3, 7.1, 9.0], "ωB97M-V": [3.8, 6.8, 8.7], "spread": [5.2, 4.3, 3.6]}}}, "fastest_reaction_by_r²SCAN+rVV10_at_250_C": {"equation": "O–H* + Ru(cymene)(chd) → O–Ru(cymene)(chd·H)*", "doubts": ["Some of these results are doubtful; see the notes after them."], "sort": "addition of the face's O–H to its chd ligand and its Ru", "lengths_at_its_top_Å": {"O–H, parting": 2.16, "H–C, forming": 1.1, "Ru–O, forming": 3.05}, "bader_charge_of_the_gas's_atoms_at_its_end_e": 0.79, "barrier_eV": {"r²SCAN+rVV10": 0.64, "rev-vdW-DF2": 0.65, "optB88-vdW": 0.58, "HSE06-D3(BJ)": 0.71, "ωB97M-V": 0.65, "spread": "0.13 eV (20%)"}, "reaction_energy_eV": {"r²SCAN+rVV10": -1.26, "rev-vdW-DF2": -1.03, "optB88-vdW": -1.51, "HSE06-D3(BJ)": -1.16, "ωB97M-V": -1.32, "spread": "0.48 eV (38%)"}, "vibrations": "calculated", "log10_prefactor_per_second_at_250_C": 12.0, "notes_on_the_results": {"doubts": ["By r²SCAN+rVV10 at 250 °C its product mostly falls back, so its rate rests on the assumed further step, and would be higher if that is quicker.", "Its saddle is very loose, or another motion's."]}}, "other_reactions": [{"equation": "O–H* + Ru(cymene)(chd) → O–Ru(chd)(cymene·H)*", "doubts": ["Some of these results are doubtful; see the notes after them."], "r²SCAN+rVV10": {"reaction_energy_eV": -0.98}, "notes_on_the_results": {"doubts": ["At 250 °C its product mostly falls back.", "A path with a saddle 0.20 eV lower was passed over, for its poorer product or its other stages.", "Its reaction energy is that of a lower form of the product, to which no way was calculated."]}}, {"equation": "Ru(cymene)(chd) → Ru(cymene)* + chd, with further changes of bonds", "doubts": ["Some of these results are doubtful; see the notes after them."], "notes_on_the_results": {"doubts": ["Its saddle is very loose, or another motion's.", "Bonds other than its own changed too, and the energies include that."]}}]}}, "co_reactant_on_the_clean_surface": {"oxidised Ru": {"whole_molecule": {"held_by": "no bond or hydrogen bond, going by distances", "shortest_distances_Å": {"its H to the face's Ru": 1.98}, "its_most_stretched_bond": "H–H, by 6%", "bader_charge_of_the_bound_molecule_e": 0.08, "binding_energy_eV": {"r²SCAN+rVV10": -0.27, "rev-vdW-DF2": -0.15, "optB88-vdW": -0.15, "spread": "0.12 eV (44%)"}, "vibrations": "calculated", "desorption": {"log10_rate_constant_per_second": {"r²SCAN+rVV10": ["at once", "at once", "at once"], "rev-vdW-DF2": ["at once", "at once", "at once"], "optB88-vdW": ["at once", "at once", "at once"]}}}, "fastest_reaction_by_r²SCAN+rVV10_at_250_C": {"equation": "OH* + H₂ → H* + H₂O", "sort": "condensation of its H–H with the face's O–H group", "lengths_at_its_top_Å": {"H–H, parting": 0.86, "H–O, forming": 1.56, "Ru–H, forming": 1.87}, "barrier_eV": {"r²SCAN+rVV10": 0.54, "rev-vdW-DF2": 0.55, "optB88-vdW": 0.61, "spread": "0.07 eV (13%)"}, "top_eV": {"r²SCAN+rVV10": 0.27, "rev-vdW-DF2": 0.4, "optB88-vdW": 0.46, "spread": "0.19 eV (70%)"}, "reaction_energy_with_the_by_product_in_the_gas_eV": {"r²SCAN+rVV10": 0.39, "rev-vdW-DF2": 0.43, "optB88-vdW": 0.5, "spread": "0.11 eV (28%)"}, "desorption_barrier_of_the_by_product_eV": {"r²SCAN+rVV10": 1.27, "rev-vdW-DF2": 1.13, "optB88-vdW": 1.16, "spread": "0.14 eV (11%)"}, "vibrations": "calculated", "log10_prefactor_per_second_at_250_C": 12.2}, "log10_rate_of_the_fastest_reaction_per_site_per_second": {"r²SCAN+rVV10": [-0.8, 0.0, 0.5], "rev-vdW-DF2": [-2.4, -1.3, -0.6], "optB88-vdW": [-3.0, -1.8, -1.0], "spread": [2.2, 1.8, 1.5]}, "other_reactions": [{"equation": "H₂ → H* + H*", "r²SCAN+rVV10": {"top_eV": -0.2, "reaction_energy_eV": -0.72}, "notes_on_the_results": {"doubts": ["At 250 °C its product mostly falls back."]}}]}}, "co_reactant_on_what_the_precursor_leaves_at_250_C": {"oxidised Ru": {"the_fragment": "It's the product of Ru(cymene)(chd) → Ru(cymene)* + chd. The fragment is taken as given. By r²SCAN+rVV10 at 250 °C and 10 Pa it forms at 10^4.1 s⁻¹ for each site. An atom that is called the face's may be the fragment's.", "whole_molecule": {"held_by": "no bond or hydrogen bond, going by distances", "shortest_distances_Å": {"its H to the face's O": 2.52}, "bader_charge_of_the_bound_molecule_e": 0.0, "binding_energy_eV": {"r²SCAN+rVV10": -0.16, "rev-vdW-DF2": -0.02, "optB88-vdW": -0.09, "spread": "0.14 eV (88%)"}, "vibrations": "calculated", "desorption": {"log10_prefactor_per_second_at_250_C": 12.9, "log10_rate_constant_per_second": {"r²SCAN+rVV10": [12.1, 12.3, 12.4], "rev-vdW-DF2": ["at once", "at once", "at once"], "optB88-vdW": [12.9, 13.0, 12.9]}}}, "fastest_reaction_by_r²SCAN+rVV10_at_250_C": {"equation": "Ru(cymene)* + H₂ → RuH(cymene)* + H*, with that H on an atom that held the fragment", "doubts": ["Some of these results are doubtful; see the notes after them."], "sort": "scission of its H–H bond across the fragment's bond to the face", "lengths_at_its_top_Å": {"H–H, parting": 0.75, "H–O, forming": 2.02, "Ru–H, forming": 2.61}, "bader_charge_of_the_gas's_atoms_at_its_end_e": 0.31, "barrier_eV": {"r²SCAN+rVV10": 0.87, "rev-vdW-DF2": 0.78, "optB88-vdW": 0.82, "spread": "0.09 eV (10%)"}, "reaction_energy_eV": {"r²SCAN+rVV10": -0.31, "rev-vdW-DF2": -0.18, "optB88-vdW": -0.16, "spread": "0.15 eV (48%)"}, "vibrations": "calculated", "log10_prefactor_per_second_at_250_C": 11.8, "notes_on_the_results": {"doubts": ["By r²SCAN+rVV10 at 250 °C its product mostly falls back, so its rate rests on the assumed further step, and would be higher if that is quicker."]}}, "other_reactions": [{"equation": "Ru(cymene)* + H₂ → RuH(cymene·H)*", "doubts": ["Some of these results are doubtful; see the notes after them."], "r²SCAN+rVV10": {"reaction_energy_eV": 1.17}, "notes_on_the_results": {"doubts": ["At 250 °C its product mostly falls back.", "Its saddle is very loose, or another motion's."]}}, {"equation": "Ru(cymene)* + H₂ → Ru(H₂)* + cymene"}], "notes_on_the_results": {"doubts": ["In r²SCAN+rVV10 the sizes of the face's moments grow by 2 μB in all under the bound molecule, and the binding includes that change."]}}}, "comparison": {"about": "These are calculated steps on ideal slabs, and no forecast of whether or where a film grows, even where the methods agree. A rule that we built on such steps called 22 of 50 published cases of selective deposition rightly (44%), where always saying “no selectivity” gets 25. What follows comes from the same states as the rates above. The precursor's uptake is how often an empty site gains it for at least a second. Where the bound molecule stays that long, every collision is assumed to count, less any that a calculated saddle before that state turns back. Otherwise it's the collisions times the chance of its likeliest reaction that leaves its central atom there. It has a range where a product can fall back or carry that atom off, or where the whole molecule, if it ignored its neighbours, would fill most sites but leaves within a second, as the further step that uses that state up takes a second or no time. Where r²SCAN+rVV10 has a by-product leave within that second, its calculated exit is the further step, and gives no range.", "log10_of_the_precursor's_uptake_on_oxidised Ru_over_that_on_SiO₂": {"r²SCAN+rVV10": ["1.3 to 7.1", "2.3 to 9.6", "3.1 to 9.4"], "rev-vdW-DF2": ["3.1 to 9.8", "3.9 to 11.0", "4.3 to 10.1"], "optB88-vdW": ["0.0 to 4.1", "0.0 to 6.6", "0.4 to 6.4"], "spread": [5.7, 4.4, 3.9]}, "at_250_C": "By r²SCAN+rVV10, on oxidised Ru the precursor is taken up by reacting (Ru(cymene)(chd) → Ru(cymene)* + chd), at about 10^4 s⁻¹. On SiO₂ the precursor is taken up by reacting (O–H* + Ru(cymene)(chd) → O–Ru(cymene)(chd·H)*), at about 10^-5 s⁻¹, or at about 10^2 s⁻¹ if that product, which can fall back, is used up at once. On SiO₂ that reaction may have an easier way than the one that is given, so the rate may be too low. Its calculated uptake is at least tenfold faster on oxidised Ru by r²SCAN+rVV10 and rev-vdW-DF2, but left undecided between the two by optB88-vdW."}, "run_times": {"about": "Measured hours of all the calculations that this pair draws on, most of which other records share. A card is a GPU.", "programs": ["dft", "dft", "PET-MAD-S 1.6.0", "PET-OMat-S 1.0.0", "dft-python", "simple-dftd3 1.7"], "r²SCAN+rVV10": {"core_hours": 8533.72, "card_hours": 0.84}, "rev-vdW-DF2": {"core_hours": 245.47}, "optB88-vdW": {"core_hours": 263.37}, "HSE06-D3(BJ)": {"core_hours": 36.95, "card_hours": 0.09}, "ωB97M-V": {"core_hours": 254.81, "card_hours": 0.21}, "searches, and other runs": {"core_hours": 2744.68, "card_hours": 0.35}}}